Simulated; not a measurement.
{"formula": "Ba2Cu2NpS5", "space_group": "C2/m", "property": "Bader charges", "method": {"name": "r²SCAN, with Bader's analysis of the density", "program": "our DFT code", "known_error": "In our tests on over 100 crystals, our DFT code's and VASP's mean charges of an element differed by 0.01 e in the median, and by about 0.3 e at most, in perchlorates, where our DFT code's match a calculation with all the electrons."}, "notes": ["Sites are numbered by element in the order of the structure's list, and are given only where an element's atoms differ by 0.05 e or more.", "A Bader charge is not an oxidation state: in a salt it's usually smaller, and in an alloy it also counts how the atoms share the space.", "Our own script averages the atoms' charges, and gives any maximum of the density on a bond between two like atoms of a non-metal or metalloid to those atoms.", "The values leave out spin–orbit coupling.", "The remaining notes are on the crystal's structure and ground state.", "A partly filled 5f shell has several states in r²SCAN, and a calculation can end in one that is up to 0.1 eV per atom above the lowest, with another gap and another ranking of the magnetic orders.", "The ground state's moments on neptunium are the spins alone, without the orbital moments that spin–orbit coupling brings. The real moments on neptunium, and their order, may be quite different, or they may vanish.", "r²SCAN puts the filled 5f levels of neptunium too high and the empty ones too low, so the real gap may be much wider than r²SCAN's.", "With spin–orbit coupling a gap in r²SCAN is usually too narrow, so it needn't be nearer the real one than the gap without.", "r²SCAN can choose the wrong magnetic order, or give one to a crystal that really has none."], "caution": "The crystal's structure or ground state is in some doubt; see the notes after the results.", "structure": {"cell": {"a": 13.639, "b": 4.076, "c": 9.35, "beta": 115.97}, "sites": [["Ba", "4i", 0.1769, 0, 0.6986], ["Cu", "4i", 0.4472, 0, 0.7025], ["Np", "2a", 0, 0, 0], ["S", "2d", 0, 0.5, 0.5], ["S", "4i", 0.1432, 0, 0.3071], ["S", "4i", 0.3891, 0, 0.0649]], "relaxed_in": "r²SCAN", "starting_structure": "a calculated one, made by putting other elements into a structure from the Materials Project or the Crystallography Open Database and relaxing it with the learned potential PET-OMat"}, "values": {"mean_charges_e": {"Ba": 1.48, "Cu": 0.47, "Np": 1.96, "S": -1.17}, "charges_of_unlike_sites_e": {"S1": -1.23, "S2": -1.13, "S3": -1.19}, "mean_basin_volumes_Å3": {"Ba": 25.9, "Cu": 13.4, "Np": 18.9, "S": 27.2}}, "ground_state": {"method": "r²SCAN", "program": "our DFT code", "energy_above_hull_meV_per_atom": 0, "magnetic_order": "antiferromagnetic", "kind_of_order_is_decided_in_this_method": false}, "notes_on_the_results": {"notes": ["The remaining notes are on the crystal's structure and ground state.", "The magnetic order is undecided, since the lowest states are too close to rank with confidence.", "The gap depends on the order: in r²SCAN and on the same k-points, another state, with a net moment of 3.0 μB per formula unit, has a gap that is 0.07 eV narrower."]}, "run_times": {"this_property": ["Our DFT code, r²SCAN single point with Bader charges (20 atoms, 96 k-points, spin-polarised): 2.5 min on 16 vCPUs (Intel Xeon)."]}}